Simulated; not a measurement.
{"formula": "Sc2MoInC", "space_group": "P4/mmm", "property": "orbital make-up of the electronic states", "method": {"name": "r²SCAN, with Löwdin's projections of the states", "program": "our DFT code", "known_error": "In our tests on 61 crystals, our DFT code and VASP agreed within 0.05 eV on a centre and 1 point on a share nine times in ten, but another choice of orbitals often changes a share by 10 to 60% of itself, and typically moves a centre by 0.1 eV, or by 0.3 for an early metal's d and 0.7 for a metal's p."}, "notes": ["Our DFT code projects the states on free atoms' orbitals, made orthogonal by Löwdin's method, and our own script averages over energy, so counts and shares are approximate.", "A shell's centre is the mean energy of the middle 80% of its filled states, over all its element's atoms, and its marks are the means around their 10% and 90% points. Its count includes its share of the bonds, so a formally empty shell has one too.", "Energies are from the Fermi level, and states are counted down to −17 eV. A shell may have gaps between its marks, so its centre is a mean and needn't be a level. Weight in a distant band can pull a mark far out, and the centre too.", "Densities of states are of both spins, and are converged to about 5%, except beside narrow peaks and in dips. Those at the Fermi level are averaged over about 0.1 eV, so beside a steep edge they take in its tail.", "The rest of the states lies in shells that aren't named, such as most elements' outer s, or in no orbital, as between the atoms. Most metals' empty p shells aren't projected on, so their neighbours' counts and shares take in part of that weight.", "The d shell of Sc is wide enough to take in part of the neighbours' states, so its weight in the filled states and at the Fermi level can be too high.", "These states are calculated without spin–orbit coupling, which would split In 5p."], "values": {"filled_shells": {"Sc 3d": {"electrons_per_atom": 1.8, "centre_eV": -2.06, "lower_mark_eV": -6.3, "upper_mark_eV": -0.4}, "Mo 4d": {"electrons_per_atom": 5.2, "centre_eV": -1.97, "lower_mark_eV": -5.5, "upper_mark_eV": -0.3}, "In 5s": {"electrons_per_atom": 1.2, "centre_eV": -6.04, "lower_mark_eV": -6.8, "upper_mark_eV": -3.9}, "In 5p": {"electrons_per_atom": 2.6, "centre_eV": -2.02, "lower_mark_eV": -4.2, "upper_mark_eV": -1.0}, "C 2p": {"electrons_per_atom": 3.3, "centre_eV": -3.35, "lower_mark_eV": -4.9, "upper_mark_eV": -1.5}}, "states_at_the_fermi_level_per_eV_per_atom": 0.47, "mean_states_per_eV_per_atom_in_ranges_from_the_fermi_level": {"−1.5 to 0 eV": 0.66, "−0.3 to 0 eV": 0.58, "0 to 0.3 eV": 0.35, "0 to 1.5 eV": 0.49}, "shares_at_the_fermi_level_percent": {"Mo 4d": 53, "Sc 3d": 31, "In 5p": 4, "C 2p": 3, "In 5s": 1, "the rest": 9}, "states_at_the_fermi_level_per_eV_per_atom_of_its_element": {"Sc 3d": 0.36, "Mo 4d": 1.23, "In 5s": 0.014, "In 5p": 0.098, "C 2p": 0.064}}, "structure": {"cell": {"a": 4.564, "c": 4.123}, "sites": [["Sc", "2e", 0, 0.5, 0.5], ["Mo", "1a", 0, 0, 0], ["In", "1c", 0.5, 0.5, 0], ["C", "1b", 0, 0, 0.5]], "relaxed_in": "r²SCAN", "starting_structure": "a calculated one from the Alexandria database"}, "ground_state": {"method": "r²SCAN", "program": "our DFT code", "energy_above_hull_meV_per_atom": 106, "magnetic_order": "none"}, "notes_on_the_results": {"notes": ["Within 1.5 eV of the Fermi level the density of states, per eV and atom and averaged over about 0.1 eV, is highest (0.98) at the lower end of that range. Within 1.5 eV of the Fermi level it is lowest (0.30) at +0.35 eV."]}, "run_times": {"this_property": ["Our DFT code, r²SCAN single point with density of states (5 atoms, 576 k-points, 3,600-point k-mesh for the density of states): 24 s on 4 vCPUs (AMD EPYC)."]}}